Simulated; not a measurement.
{"formula": "ScRh4Sn2", "space_group": "R-3m", "property": "Bader charges", "method": {"name": "r²SCAN, with Bader's analysis of the density", "program": "our DFT code", "known_error": "In our tests on over 100 crystals, our DFT code's and VASP's mean charges of an element differed by 0.01 e in the median, and by about 0.3 e at most, in perchlorates, where our DFT code's match a calculation with all the electrons."}, "notes": ["Sites are numbered by element in the order of the structure's list, and are given only where an element's atoms differ by 0.05 e or more.", "A Bader charge is not an oxidation state: in a salt it's usually smaller, and in an alloy it also counts how the atoms share the space.", "Our own script averages the atoms' charges, and gives any maximum of the density on a bond between two like atoms of a non-metal or metalloid to those atoms.", "Electrons between the atoms, as in an electride, count as an atom's unless the density has a maximum there.", "The values leave out spin–orbit coupling."], "values": {"mean_charges_e": {"Sc": 1.58, "Rh": -0.7, "Sn": 0.61}, "charges_of_unlike_sites_e": {"Rh1": -0.58, "Rh2": -0.83}, "mean_basin_volumes_Å3": {"Sc": 9.3, "Rh": 19.6, "Sn": 16.7}}, "structure": {"cell": {"a": 4.399, "c": 21.653}, "sites": [["Sc", "3a", 0, 0, 0], ["Rh", "6c", 0, 0, 0.1243], ["Rh", "6c", 0, 0, 0.375], ["Sn", "6c", 0, 0, 0.2453]], "relaxed_in": "r²SCAN", "starting_structure": "a calculated one from the Alexandria database"}, "ground_state": {"method": "r²SCAN", "program": "our DFT code", "energy_above_hull_meV_per_atom": 61, "magnetic_order": "none"}, "run_times": {"this_property": ["Our DFT code, r²SCAN single point with Bader charges (7 atoms, 864 k-points): 27 s on 4 vCPUs (Intel Xeon)."]}}